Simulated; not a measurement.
{"formula": "SnTe", "space_group": "Fm-3m", "property": "the electronic and static permittivities, Born charges and optical vibrations at Γ", "method": {"name": "the dielectric response, starting from the crystal as relaxed in r²SCAN", "program": "our DFT code", "as_run": ["Our DFT code calculated the response to a field and the vibrations at Γ by perturbation theory in r²SCAN, for the relaxed crystal."], "in_general": "Perturbation theory gives the electronic permittivity and, except in most magnets, the Born charges. Where it can't take the ground state's functional, another stands in. Harmonic vibrations give the ions' part. Against measurements, r²SCAN's electronic permittivity was typically 5% off (HSE06's 2%), at worst 31% high or 66% low, and the top frequency 3%. Across 120 crystals, r²SCAN's static permittivity was typically 4% off below 20, and 21% above. Our DFT code gives the electrons' response and force constants. A repeat uses VASP. Our own scripts take slopes where runs give only forces or Berry phases, impose symmetry and sum rules, find the modes, and apply Gonze and Lee's formulas.", "caveats": ["In our tests r²SCAN's ε∞ was 7% above measurement in GaAs, but 29% in Cu₂O, whose band edge has d states."]}, "notes": ["Our DFT code calculated the response to a field and the vibrations at Γ by perturbation theory in r²SCAN, for the relaxed crystal."], "caution": "Some of these results are doubtful; see the notes after them.", "values": {"electronic_permittivity": null, "static_permittivity": null, "refractive_index": null, "birefringence": null, "lowest_optical_vibration_at_Γ_in_cm⁻¹": null, "highest_vibration_at_Γ_without_the_longitudinal_shift_in_cm⁻¹": null, "highest_vibration_at_Γ_with_the_longitudinal_shift_in_cm⁻¹": null}, "structure": {"cell": {"a": 6.37}, "sites": [["Sn", "4a", 0, 0, 0], ["Te", "4b", 0.5, 0.5, 0.5]], "relaxed_in": "r²SCAN", "starting_structure": "a measured one from the Crystallography Open Database"}, "notes_on_the_results": {"notes": ["This tool's values are printed only as calculated, and are too unsure to count as results. In r²SCAN the least direct gap is only 0.13 eV, which is under the limit that we set for relying on the response to a field.", "Electronic permittivity ε∞, with the ions held: 52.42. Well below the gap and above the vibrations, the mean gives a refractive index of 7.240. In r²SCAN, whose gaps are usually too narrow, the least direct gap is only 0.13 eV, so the index and the figures that follow from it may be too large. In our tests r²SCAN's ε∞ was 7% above measurement in GaAs, but 29% in Cu₂O, whose band edge has d states.", "Born charges in e, as means over directions: Sn +7.68, Te −7.68.", "The static permittivity is too unsure to count as a result. A vibration at Γ is imaginary, at 63i cm⁻¹, so in r²SCAN the crystal would distort, unless zero-point motion or heat holds it. The ions' response holds only at a minimum. Moving the atoms along the vibration at 63i cm⁻¹ would lower the space group to I4mm, R3m or Imm2, or further, depending on how its components are combined. From the electrons and the real vibrations alone, the static permittivity would be 52.4.", "Optical vibrations at Γ, without the longitudinal shift, in cm⁻¹: 63i* (×3). Those marked * are infrared-active. With the field that a long polar wave brings, the highest frequency in any direction is 100 cm⁻¹."], "on_the_method": {"caveats": ["This tool's values are printed only as calculated, and are too unsure to count as results.", "In r²SCAN, whose gaps are usually too narrow, the least direct gap is only 0.13 eV, so the index and the figures that follow from it may be too large.", "The static permittivity is too unsure to count as a result. A vibration at Γ is imaginary, at 63i cm⁻¹, so in r²SCAN the crystal would distort, unless zero-point motion or heat holds it."]}}, "run_times": {"this_calculation": ["Our DFT code, r²SCAN DFPT Γ-point phonons, permittivity and Born charges with their ground state (2 atoms, 8×8×8 k-mesh, 16×16×16 non-uniform k-mesh for the field's response in a reduced basis): 2.4 min on 4 vCPUs (Intel Xeon)."]}}